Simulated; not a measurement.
{"material": "monolayer WSSe (S side down) on Mg(10-10)", "family": "contacts to monolayer semiconductors", "design": {"channel": "S-down-WSSe", "contact": "Mg", "face": "(10-10)"}, "system": "monolayer WSSe (S side down) on Mg(10-10)", "channel": "WSSe (S side down)", "contact": "Mg", "contact_structure": "hcp", "contact_face": "(10-10)", "method": "One unstrained sheet on a slab of the contact, relaxed in r²SCAN+rVV10 by our DFT code, with 0.1 eV of Gaussian smearing, from a structure that the learned potential PET-MAD had chosen and relaxed. The Fermi level and the electrostatic potential are from r²SCAN+rVV10 single points in our DFT code. The work of separation is from r²SCAN+rVV10 single points on the whole and its two parts, in our DFT code. The free sheet's HSE06 band edges, from our DFT code, with corrections for spin–orbit coupling and the k-mesh from r²SCAN+rVV10 in VASP 6.6.1 (our patched build), are placed by the electrostatic potential at the sheet's innermost atoms. The values are the cells' weighted mean. The sheet can shift the work function even of this contact's underside, so that is taken from a single point on each bare slab, with the contact's atoms left in place, in r²SCAN+rVV10 in our DFT code. The change in the vacuum level is counted from that bare underside too, so it includes any change that the sheet makes by moving the contact's top atoms.", "check_against_measurements": {"summary": "Against published spectra of 18 monolayers on clean conductors (such as those of Bruix et al.), hole barriers were 0.20 eV off (root mean square, and 0.64 at worst), and the change from one channel to another 0.13 eV off, while three monolayer transistors' electron barriers (Xing et al. and Liu et al.) were 0.16 to 0.63 eV under the calculated ones. The change from one contact to another is much less sure: in those spectra it was 0.23 eV off, no better than predicting no change (0.20), and in devices, mostly of thicker flakes that were calculated as one sheet, it was 0.34 eV off against 0.42, a gain that rests on one laboratory's series, with only 5 of 14 large calculated changes measured at half their size or more. One more measured contact gave no result, as its relaxation didn't settle. A later comparison, with one spectrum each of MoSSe, WSSe, PtTe₂, phosphorene, arsenene and PbI₂ (such as that of Sakano et al.), was worse: their hole barriers were 0.38 eV off (0.73 for phosphorene), and a change of channel 0.41 eV, against 0.73 for predicting none. Beyond those, only the dichalcogenides of Mo and W, PtSe₂, InSe and GaSe were compared. The other properties, the metallic compounds and most of the other contacts weren't.", "properties": {"electron barrier": {"bar": "missed, with an error of 0.23 eV in a change of contact in spectra, against 0.20 for predicting no change, though it met the bar in devices and, over all the spectra, for a change of channel", "least_change_taken_as_resolved": "0.45 eV"}, "hole barrier": {"bar": "missed, with an error of 0.23 eV in a change of contact in spectra, against 0.20 for predicting no change, though it met the bar in devices and, over all the spectra, for a change of channel", "least_change_taken_as_resolved": "0.45 eV"}}, "failed": {"a barrier's change between two contacts, against spectra": "an error in a change of 0.23 eV, against a bar of 0.40 and 0.20 for predicting no change, though it beat that against devices"}}, "limits": "This is an ideal, clean and static contact to an undoped sheet, unlike a metal that is evaporated straight onto one. The free sheet's edges are moved rigidly, which leaves out the contact's screening of the gap and the mixing of their states. Barriers read from transistors can be far lower. Only pure Fe, Co and Ni have spin, and no charge density wave is looked for, though a contact's free top layer can relax into one. A thin slab's work function and the change in its vacuum level swing with its thickness, and the sheet can settle differently on each slab. Here the two slabs' changes are 0.03 eV apart (0.7% of the work function).", "notes": ["its edges are moved with the potential at its middle, so once carriers enter a band that lies on one side, the barriers can be off by about 0.3 eV"], "caution": "Some of these results are doubtful; see the notes after them.", "definitions": "The electron barrier is the sheet's conduction edge less the Fermi level, and the hole barrier the Fermi level less its valence edge. The spacing is between the two facing planes of atoms. The work of separation parts the two without letting either relax.", "free_sheet": {"structure": "Janus 2H", "lattice_A": [3.233, 3.233], "ionisation_energy_eV": 5.964, "electron_affinity_eV": 4.034}, "values": {"electron_barrier_eV": 0.297, "hole_barrier_eV": 1.633, "work_function_of_slab_underside_eV": 3.625, "vacuum_level_change_on_adding_sheet_eV": 0.081, "rigid_work_of_separation_J_per_m2": 0.563, "spacing_between_outer_planes_A": 2.538}, "cells": [{"contact_thickness": "8 planes", "contact_strains": [0.0364, -0.0381], "area_A2": 81.47, "weight": 0.5, "values": {"electron_barrier_eV": 0.311, "hole_barrier_eV": 1.619, "work_function_of_slab_underside_eV": 3.627, "vacuum_level_change_on_adding_sheet_eV": 0.094, "rigid_work_of_separation_J_per_m2": 0.549, "spacing_between_outer_planes_A": 2.545}, "largest_force_eV_per_A": 0.025, "structure_from_learned_potential": {"cell_A": [[3.233, 0.0, 0.0], [-1.616, 25.199, 0.0], [0.0, 0.0, 28.75]], "symbols": ["W", "S", "Se", "W", "S", "Se", "W", "S", "Se", "W", "S", "Se", "W", "S", "Se", "W", "S", "Se", "W", "S", "Se", "W", "S", "Se", "W", "S", "Se", "Mg", "Mg", "Mg", "Mg", "Mg", "Mg", "Mg", "Mg", "Mg", "Mg", "Mg", "Mg", "Mg", "Mg", "Mg", "Mg", "Mg", "Mg", "Mg", "Mg", "Mg", "Mg", "Mg", "Mg", "Mg", "Mg", "Mg", "Mg", "Mg", "Mg", "Mg", "Mg", "Mg", "Mg", "Mg", "Mg", "Mg", "Mg", "Mg", "Mg"], "positions_A": [[0.796, 16.376, 20.027], [0.792, 18.226, 18.477], [0.795, 18.238, 21.73], [2.409, 19.151, 20.015], [2.406, 21.012, 18.473], [2.411, 21.043, 21.692], [0.794, 21.971, 19.985], [0.804, 23.847, 18.454], [0.804, 23.838, 21.693], [2.421, 24.775, 19.992], [2.41, 26.633, 18.442], [2.42, 26.643, 21.686], [0.803, 27.568, 19.976], [0.817, 29.459, 18.476], [0.816, 29.429, 21.694], [2.434, 30.39, 20.006], [2.433, 32.249, 18.468], [2.435, 32.233, 21.723], [0.817, 33.161, 20.014], [0.816, 35.047, 18.516], [0.815, 35.028, 21.726], [2.43, 35.985, 20.035], [2.422, 37.836, 18.493], [2.423, 37.832, 21.75], [0.804, 38.75, 20.035], [0.797, 40.621, 18.516], [0.799, 40.633, 21.727], [-1.241, 20.256, 16.012], [-0.938, 15.173, 15.964], [-0.671, 10.041, 15.96], [-0.364, 4.936, 16.002], [0.021, -0.028, 16.159], [0.546, 17.702, 15.228], [0.811, 12.606, 15.274], [1.07, 7.502, 15.243], [1.413, 2.459, 15.116], [0.199, 22.722, 15.099], [0.323, 20.159, 13.327], [0.647, 15.119, 13.327], [0.97, 10.08, 13.327], [1.293, 5.04, 13.327], [1.616, 0.0, 13.327], [2.101, 17.639, 12.444], [2.425, 12.599, 12.444], [2.748, 7.56, 12.444], [3.071, 2.52, 12.444], [1.778, 22.679, 12.444], [1.94, 20.159, 10.56], [2.263, 15.119, 10.56], [2.586, 10.08, 10.56], [2.91, 5.04, 10.56], [3.233, 0.0, 10.56], [0.485, 17.639, 9.711], [0.808, 12.599, 9.711], [1.132, 7.56, 9.711], [1.455, 2.52, 9.711], [0.162, 22.679, 9.711], [0.323, 20.159, 7.793], [0.647, 15.119, 7.793], [0.97, 10.08, 7.793], [1.293, 5.04, 7.793], [1.616, 0.0, 7.793], [2.101, 17.639, 7.0], [2.425, 12.599, 7.0], [2.748, 7.56, 7.0], [3.071, 2.52, 7.0], [1.778, 22.679, 7.0]]}, "structure_after_dft": {"cell_A": [[3.233, 0.0, 0.0], [-1.616, 25.199, 0.0], [0.0, 0.0, 28.75]], "symbols": ["W", "S", "Se", "W", "S", "Se", "W", "S", "Se", "W", "S", "Se", "W", "S", "Se", "W", "S", "Se", "W", "S", "Se", "W", "S", "Se", "W", "S", "Se", "Mg", "Mg", "Mg", "Mg", "Mg", "Mg", "Mg", "Mg", "Mg", "Mg", "Mg", "Mg", "Mg", "Mg", "Mg", "Mg", "Mg", "Mg", "Mg", "Mg", "Mg", "Mg", "Mg", "Mg", "Mg", "Mg", "Mg", "Mg", "Mg", "Mg", "Mg", "Mg", "Mg", "Mg", "Mg", "Mg", "Mg", "Mg", "Mg", "Mg"], "positions_A": [[0.802, 16.378, 20.129], [0.799, 18.216, 18.557], [0.8, 18.251, 21.823], [2.416, 19.147, 20.1], [2.41, 21.002, 18.529], [2.416, 21.052, 21.766], [0.801, 21.975, 20.056], [0.816, 23.85, 18.502], [0.814, 23.842, 21.763], [2.434, 24.773, 20.059], [2.425, 26.636, 18.498], [2.432, 26.636, 21.761], [0.816, 27.566, 20.055], [0.832, 29.473, 18.544], [0.829, 29.421, 21.781], [2.449, 30.392, 20.1], [2.443, 32.26, 18.565], [2.443, 32.226, 21.832], [0.826, 33.159, 20.128], [0.824, 35.051, 18.61], [0.822, 35.026, 21.841], [2.438, 35.987, 20.151], [2.428, 37.836, 18.598], [2.429, 37.837, 21.866], [0.81, 38.749, 20.151], [0.802, 40.614, 18.603], [0.804, 40.642, 21.833], [-1.251, 20.252, 16.002], [-0.947, 15.169, 15.985], [-0.671, 10.04, 15.986], [-0.372, 4.946, 15.997], [-0.002, -0.009, 16.084], [0.53, 17.697, 15.158], [0.808, 12.604, 15.191], [1.082, 7.507, 15.169], [1.416, 2.476, 15.078], [0.19, 22.717, 15.067], [0.323, 20.159, 13.268], [0.647, 15.119, 13.268], [0.97, 10.08, 13.268], [1.293, 5.04, 13.268], [1.616, 0.0, 13.268], [2.101, 17.639, 12.403], [2.425, 12.599, 12.403], [2.748, 7.56, 12.403], [3.071, 2.52, 12.403], [1.778, 22.679, 12.403], [1.94, 20.159, 10.477], [2.263, 15.119, 10.477], [2.586, 10.08, 10.477], [2.91, 5.04, 10.477], [3.233, 0.0, 10.477], [0.485, 17.639, 9.657], [0.808, 12.599, 9.657], [1.132, 7.56, 9.657], [1.455, 2.52, 9.657], [0.162, 22.679, 9.657], [0.323, 20.159, 7.722], [0.647, 15.119, 7.722], [0.97, 10.08, 7.722], [1.293, 5.04, 7.722], [1.616, 0.0, 7.722], [2.101, 17.639, 6.937], [2.425, 12.599, 6.937], [2.748, 7.56, 6.937], [3.071, 2.52, 6.937], [1.778, 22.679, 6.937]]}}, {"contact_thickness": "10 planes", "contact_strains": [0.0364, -0.0381], "area_A2": 81.47, "weight": 0.5, "values": {"electron_barrier_eV": 0.283, "hole_barrier_eV": 1.647, "work_function_of_slab_underside_eV": 3.623, "vacuum_level_change_on_adding_sheet_eV": 0.067, "rigid_work_of_separation_J_per_m2": 0.578, "spacing_between_outer_planes_A": 2.531}, "largest_force_eV_per_A": 0.017, "structure_from_learned_potential": {"cell_A": [[3.233, 0.0, 0.0], [-1.616, 25.199, 0.0], [0.0, 0.0, 31.529]], "symbols": ["W", "S", "Se", "W", "S", "Se", "W", "S", "Se", "W", "S", "Se", "W", "S", "Se", "W", "S", "Se", "W", "S", "Se", "W", "S", "Se", "W", "S", "Se", "Mg", "Mg", "Mg", "Mg", "Mg", "Mg", "Mg", "Mg", "Mg", "Mg", "Mg", "Mg", "Mg", "Mg", "Mg", "Mg", "Mg", "Mg", "Mg", "Mg", "Mg", "Mg", "Mg", "Mg", "Mg", "Mg", "Mg", "Mg", "Mg", "Mg", "Mg", "Mg", "Mg", "Mg", "Mg", "Mg", "Mg", "Mg", "Mg", "Mg", "Mg", "Mg", "Mg", "Mg", "Mg", "Mg", "Mg", "Mg", "Mg", "Mg"], "positions_A": [[0.47, 10.214, 22.791], [0.467, 12.072, 21.251], [0.469, 12.059, 24.506], [2.085, 12.985, 22.796], [2.086, 14.871, 21.297], [2.085, 14.854, 24.507], [0.467, 15.811, 22.815], [0.461, 17.661, 21.272], [0.462, 17.659, 24.53], [2.076, 18.576, 22.814], [2.07, 20.448, 21.296], [2.071, 20.46, 24.505], [0.452, 21.402, 22.805], [0.448, 23.251, 21.255], [0.45, 23.263, 24.509], [2.065, 24.176, 22.793], [2.061, 26.038, 21.254], [2.066, 26.066, 24.472], [0.45, 26.996, 22.766], [0.458, 28.872, 21.235], [0.458, 28.86, 24.476], [2.075, 29.798, 22.775], [2.063, 31.657, 21.227], [2.073, 31.665, 24.47], [0.456, 32.591, 22.762], [0.468, 34.482, 21.26], [0.468, 34.453, 24.48], [-1.264, 20.209, 18.744], [-0.994, 15.074, 18.744], [-0.686, 9.977, 18.793], [-0.313, 5.02, 18.943], [0.049, 0.098, 18.791], [0.487, 17.641, 18.036], [0.749, 12.54, 17.999], [1.087, 7.504, 17.875], [1.489, 2.564, 17.865], [0.221, 22.739, 17.997], [0.323, 20.159, 16.11], [0.647, 15.119, 16.11], [0.97, 10.08, 16.11], [1.293, 5.04, 16.11], [1.616, 0.0, 16.11], [2.101, 17.639, 15.198], [2.425, 12.599, 15.198], [2.748, 7.56, 15.198], [3.071, 2.52, 15.198], [1.778, 22.679, 15.198], [1.94, 20.159, 13.34], [2.263, 15.119, 13.34], [2.586, 10.08, 13.34], [2.91, 5.04, 13.34], [3.233, 0.0, 13.34], [0.485, 17.639, 12.455], [0.808, 12.599, 12.455], [1.132, 7.56, 12.455], [1.455, 2.52, 12.455], [0.162, 22.679, 12.455], [0.323, 20.159, 10.578], [0.647, 15.119, 10.578], [0.97, 10.08, 10.578], [1.293, 5.04, 10.578], [1.616, 0.0, 10.578], [2.101, 17.639, 9.715], [2.425, 12.599, 9.715], [2.748, 7.56, 9.715], [3.071, 2.52, 9.715], [1.778, 22.679, 9.715], [1.94, 20.159, 7.805], [2.263, 15.119, 7.805], [2.586, 10.08, 7.805], [2.91, 5.04, 7.805], [3.233, 0.0, 7.805], [0.485, 17.639, 7.0], [0.808, 12.599, 7.0], [1.132, 7.56, 7.0], [1.455, 2.52, 7.0], [0.162, 22.679, 7.0]]}, "structure_after_dft": {"cell_A": [[3.233, 0.0, 0.0], [-1.616, 25.199, 0.0], [0.0, 0.0, 31.529]], "symbols": ["W", "S", "Se", "W", "S", "Se", "W", "S", "Se", "W", "S", "Se", "W", "S", "Se", "W", "S", "Se", "W", "S", "Se", "W", "S", "Se", "W", "S", "Se", "Mg", "Mg", "Mg", "Mg", "Mg", "Mg", "Mg", "Mg", "Mg", "Mg", "Mg", "Mg", "Mg", "Mg", "Mg", "Mg", "Mg", "Mg", "Mg", "Mg", "Mg", "Mg", "Mg", "Mg", "Mg", "Mg", "Mg", "Mg", "Mg", "Mg", "Mg", "Mg", "Mg", "Mg", "Mg", "Mg", "Mg", "Mg", "Mg", "Mg", "Mg", "Mg", "Mg", "Mg", "Mg", "Mg", "Mg", "Mg", "Mg", "Mg"], "positions_A": [[0.489, 10.215, 22.84], [0.484, 12.085, 21.306], [0.484, 12.05, 24.572], [2.1, 12.985, 22.868], [2.098, 14.877, 21.352], [2.097, 14.85, 24.583], [0.479, 15.812, 22.893], [0.47, 17.661, 21.34], [0.47, 17.662, 24.609], [2.085, 18.573, 22.893], [2.076, 20.44, 21.348], [2.078, 20.466, 24.576], [0.46, 21.403, 22.872], [0.456, 23.241, 21.3], [0.458, 23.275, 24.569], [2.074, 24.168, 22.844], [2.068, 26.026, 21.277], [2.074, 26.074, 24.51], [0.459, 27.001, 22.8], [0.472, 28.873, 21.243], [0.471, 28.867, 24.508], [2.091, 29.793, 22.802], [2.081, 31.658, 21.242], [2.088, 31.659, 24.501], [0.473, 32.592, 22.796], [0.489, 34.497, 21.284], [0.486, 34.445, 24.524], [-1.273, 20.206, 18.742], [-0.996, 15.079, 18.742], [-0.693, 9.99, 18.755], [-0.323, 5.038, 18.843], [0.041, 0.092, 18.757], [0.482, 17.642, 17.973], [0.757, 12.548, 17.947], [1.094, 7.519, 17.853], [1.486, 2.561, 17.849], [0.206, 22.736, 17.942], [0.323, 20.159, 16.056], [0.647, 15.119, 16.056], [0.97, 10.08, 16.056], [1.293, 5.04, 16.056], [1.616, 0.0, 16.056], [2.101, 17.639, 15.173], [2.425, 12.599, 15.173], [2.748, 7.56, 15.173], [3.071, 2.52, 15.173], [1.778, 22.679, 15.173], [1.94, 20.159, 13.288], [2.263, 15.119, 13.288], [2.586, 10.08, 13.288], [2.91, 5.04, 13.288], [3.233, 0.0, 13.288], [0.485, 17.639, 12.451], [0.808, 12.599, 12.451], [1.132, 7.56, 12.451], [1.455, 2.52, 12.451], [0.162, 22.679, 12.451], [0.323, 20.159, 10.541], [0.647, 15.119, 10.541], [0.97, 10.08, 10.541], [1.293, 5.04, 10.541], [1.616, 0.0, 10.541], [2.101, 17.639, 9.726], [2.425, 12.599, 9.726], [2.748, 7.56, 9.726], [3.071, 2.52, 9.726], [1.778, 22.679, 9.726], [1.94, 20.159, 7.787], [2.263, 15.119, 7.787], [2.586, 10.08, 7.787], [2.91, 5.04, 7.787], [3.233, 0.0, 7.787], [0.485, 17.639, 7.03], [0.808, 12.599, 7.03], [1.132, 7.56, 7.03], [1.455, 2.52, 7.03], [0.162, 22.679, 7.03]]}}], "notes_on_the_results": {"notes": ["the sheet is polar, so its ionisation energy and affinity are those of the side that faces the contact; on the free sheet's far side the vacuum level differs from that side's by −0.71 eV, in r²SCAN+rVV10", "some of the sheet's atoms lie about a bond's length from the contact's, so mixed states may lie in its gap"]}, "run_times": ["starting structure from the learned potential PET-MAD, 2 runs (67 to 77 atoms): 48 to 64 s each on 16 vCPUs (AMD EPYC).", "r²SCAN+rVV10 relaxation in our DFT code, 2 runs (67 to 77 atoms): 594 to 641 s each on 16 vCPUs (AMD EPYC).", "r²SCAN+rVV10 single point in our DFT code (67 atoms): 146 s on 16 vCPUs (AMD EPYC).", "r²SCAN+rVV10 single points on the whole and its two parts in our DFT code, 2 runs (67 to 77 atoms): 346 to 387 s each on 16 vCPUs (AMD EPYC).", "r²SCAN+rVV10 single point in our DFT code (77 atoms): 331 s on 60 vCPUs (AMD EPYC).", "single point in r²SCAN+rVV10, in our DFT code, 2 runs (40 to 50 atoms): 31 to 51 s each on 16 vCPUs (AMD EPYC)."]}